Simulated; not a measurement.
{"material": "amorphous SiO₂/largely crystalline HfO₂ with an oxide layer of 50% P and 50% Tc", "family": "dipole layers between amorphous silica and largely crystalline hafnia", "design": {"dopant": "P", "codopant": "Tc", "share": 50}, "added_cations_1e14_per_cm2": {"P": 3.63, "Tc": 3.63}, "method": "Learned potentials made this structure. NEP89 quenched the two films, and PET-MAD relaxed them, and then, with every mass set to 25 u, melted the middle of the stack at 5000 K, held it at 3200 K for 4.5 ps, cooled it to 1400 K in 9 ps and then to 100 K, and relaxed it. r²SCAN at 500 eV (PAW, Γ point, dipole correction) then relaxed it for up to 12 steps, towards 0.12 eV/Å. Atoms tagged 0 stayed where the potentials put them, and those tagged 2 moved as one body. The undoped stacks' and crystalline oxides' values were calculated beforehand in the DFT code, with the same PAW files. A threshold shift is the vacuum step of a blank, which is the same stack with a layer of HfO₂, less this stack's. In trials with P alone, no chain of bonds joined the silica to the hafnia in 3 of 16 cells. The shift of such a cell is that of two separate faces with the oxide between them, and not of a bonded gate stack. In trials with Tc alone, no chain of bonds joined the silica to the hafnia in 8 of 11 cells. The shift of such a cell is that of two separate faces with the oxide between them, and not of a bonded gate stack.", "check_against_measurements": "This method missed its check: for six elements, differences between mean shifts were 0.32 V off, where 0.25 was allowed and predicting no change gives 0.44. That supports a large change's direction, and not its size. The other quantities are unchecked. No measured shift was compared for P. No measured shift was compared for Tc.", "limits": "There is no silicon channel, gate metal or fixed charge, and the layer was put at the interface by hand. The potentials have no explicit long-range electrostatics. PET-MAD's energies favour large dipoles more than r²SCAN's do, so it probably exaggerates differences between layers. The slab's free faces can set its gap. The melt's height is fixed by an assumed volume for each oxide, which the added thickness mostly repeats.", "note": "This is one small glass. Its step scatters from glass to glass by 0.6 to 1.2 V, depending on the layer, so only the mean of many is a prediction. A state's shares are as the DFT code divides it among the atoms, and another division would give other shares.", "zero_of_the_shifts": "The blank only adds HfO₂ to HfO₂, which should shift nothing, yet its vacuum step lies 0.26 ± 0.05 V from that of the stack with no layer, for an unknown cause. So the zero of these shifts is unsure by about that much, and those from the blank were mostly more negative than the measured ones.", "r2SCAN": {"vacuum_step_hafnia_less_silica_eV": -0.599, "slab_gap_eV": 0.327, "highest_filled_state_shares": {"O": 0.96, "Si": 0.0, "Hf": 0.04, "Tc": 0.0, "P": 0.0}, "lowest_empty_state_shares": {"O": 0.49, "Si": 0.01, "Hf": 0.01, "Tc": 0.49, "P": 0.01}, "threshold_shift_V": -1.325, "largest_force_left_eV_per_angstrom": 0.896, "dopants": {"P": {"effective_coordination_number": 3.88, "oxygen_bond_angstrom": 1.538, "share_of_its_oxygens_on_Si": 0.0, "share_of_its_oxygens_on_Hf": 0.56}, "Tc": {"effective_coordination_number": 4.23, "oxygen_bond_angstrom": 1.766, "share_of_its_oxygens_on_Si": 0.1, "share_of_its_oxygens_on_Hf": 0.4}}, "Si_O_Si_bridges": 47, "oxygens_on_one_Si": 2, "O_O_bonds": 0}, "structure_from_the_learned_potentials": {"cell_angstrom": [10.5, 10.5, 31.0], "elements": "O O O O O Si O Si O O O O Si O Si O Si O Si O O O O Si O Si Si Si O Si O O O Si O Si Si O Si Si O O Si O O Si O Si O O O O O O O Si Si O O O O Si O O O O O O Si O O Si O O O O Hf O Hf Hf Hf Hf O O O O O O O Hf O O O O O O Hf O Hf Hf O O O O O O Hf O O O O Hf O Hf O O O Hf O Hf O O O O Hf O O O O O Hf Hf Hf O O Hf Hf O O Hf O Hf Hf Hf O O Tc O O Tc O Tc O O O O O P O Tc O O O P O O O O O P O O O P O O", "tags": "11101000101010011001111111101001000111111101001000110011101000000100001011211122222121222121112122121111212211212121222222112212221211111211211211111111111111111111111111111111", "positions_angstrom": [[3.937, 2.023, 9.918], [2.266, 7.808, 9.764], [6.048, 5.487, 11.318], [7.817, 4.798, 7.834], [0.206, 4.1, 11.901], [1.522, 1.25, 6.084], [5.402, 3.393, 7.577], [4.64, 0.647, 6.215], [8.456, 2.212, 17.237], [2.52, 8.545, 5.264], [4.12, 4.813, 9.597], [1.077, 5.396, 6.564], [4.385, 0.597, 9.272], [9.558, 6.74, 7.796], [8.636, 4.002, 6.678], [9.572, 0.859, 9.087], [3.468, 7.712, 12.641], [3.071, 0.876, 5.97], [10.462, 2.067, 8.437], [6.532, 10.239, 12.754], [1.95, 8.176, 12.376], [7.672, 6.735, 9.695], [4.351, 1.117, 12.355], [9.955, 5.371, 11.248], [10.128, 1.416, 11.539], [1.175, 8.075, 10.959], [5.142, 10.285, 11.92], [1.106, 8.886, 5.981], [8.554, 5.672, 12.011], [4.436, 5.568, 5.582], [0.708, 10.421, 5.521], [0.698, 2.844, 9.648], [4.964, 9.688, 5.581], [10.241, 6.297, 6.376], [1.336, 2.779, 5.478], [7.736, 9.292, 12.253], [4.496, 5.114, 11.153], [8.39, 9.957, 10.948], [3.649, 2.297, 11.516], [9.783, 0.156, 10.551], [3.653, 6.314, 11.82], [9.564, 4.945, 9.731], [2.011, 4.146, 6.11], [0.393, 9.459, 10.602], [1.316, 8.785, 7.608], [4.153, 4.334, 8.062], [2.076, 2.271, 11.836], [5.995, 3.208, 6.053], [0.04, 7.7, 5.598], [4.352, 5.691, 7.203], [0.231, 6.779, 11.119], [9.183, 7.099, 20.085], [7.597, 3.036, 5.947], [9.241, 5.176, 5.709], [3.044, 10.196, 9.171], [0.633, 2.665, 11.257], [7.33, 6.432, 11.264], [9.753, 3.099, 7.419], [7.089, 7.848, 11.973], [5.626, 4.54, 5.188], [3.855, 8.33, 7.502], [4.02, 8.399, 5.873], [4.667, 7.1, 5.137], [5.421, 1.825, 5.449], [1.115, 1.322, 7.629], [5.435, 10.433, 10.311], [2.792, 3.655, 7.464], [5.012, 0.698, 7.799], [2.661, 8.774, 8.525], [3.067, 4.83, 5.068], [4.243, 3.73, 11.941], [8.626, 5.834, 8.764], [9.12, 0.722, 22.252], [5.849, 6.117, 22.305], [2.149, 2.05, 25.93], [0.439, 1.935, 18.153], [3.927, 10.298, 21.705], [4.008, 8.471, 20.963], [7.398, 8.448, 25.503], [2.147, 5.862, 24.408], [0.398, 8.449, 25.506], [0.398, 3.198, 25.505], [7.399, 6.975, 24.115], [5.122, 9.475, 18.424], [0.398, 9.7, 23.921], [3.916, 3.619, 21.276], [0.399, 1.727, 24.116], [5.649, 7.303, 25.929], [0.399, 4.45, 23.923], [4.523, 2.011, 18.697], [9.146, 9.742, 25.877], [3.348, 0.515, 17.495], [1.926, 5.799, 21.981], [5.451, 3.863, 18.891], [9.147, 2.05, 25.929], [5.722, 0.636, 22.24], [3.899, 8.448, 25.507], [7.397, 1.725, 24.115], [4.154, 4.909, 17.726], [5.647, 5.862, 24.407], [8.895, 1.778, 19.72], [2.747, 3.347, 18.781], [3.798, 0.953, 20.146], [4.424, 8.855, 12.055], [2.148, 7.301, 25.932], [3.608, 5.688, 19.692], [5.647, 0.612, 24.405], [9.148, 7.301, 25.931], [8.907, 4.563, 18.766], [8.21, 7.073, 17.867], [3.896, 4.448, 23.924], [2.69, 7.478, 19.981], [7.398, 9.699, 23.92], [1.964, 2.494, 16.887], [3.896, 9.698, 23.922], [8.868, 0.342, 15.537], [2.146, 9.743, 25.88], [2.147, 0.613, 24.406], [0.398, 6.976, 24.116], [9.148, 0.613, 24.404], [5.648, 2.052, 25.93], [5.647, 4.494, 25.882], [0.761, 5.926, 19.703], [8.94, 5.823, 22.274], [7.398, 3.197, 25.506], [3.898, 1.726, 24.117], [9.393, 8.362, 22.158], [3.898, 6.974, 24.119], [7.396, 4.449, 23.922], [2.145, 4.493, 25.882], [7.387, 1.546, 21.547], [9.148, 5.862, 24.407], [7.504, 7.264, 21.766], [1.211, 8.338, 21.014], [3.889, 3.103, 16.75], [0.181, 9.924, 21.848], [5.564, 4.692, 20.883], [9.147, 4.491, 25.879], [2.068, 0.256, 22.299], [6.602, 8.014, 18.864], [5.648, 9.743, 25.879], [2.227, 4.23, 20.603], [0.1, 6.703, 21.647], [3.898, 3.197, 25.507], [5.146, 6.903, 17.652], [6.928, 3.398, 21.442], [7.496, 1.159, 18.103], [3.056, 10.046, 14.196], [0.546, 10.364, 13.641], [4.92, 7.253, 15.727], [0.067, 6.269, 17.122], [9.513, 6.09, 18.613], [0.999, 9.694, 15.798], [7.923, 9.997, 18.008], [3.983, 8.846, 16.312], [1.257, 6.324, 14.904], [7.018, 8.833, 20.584], [3.775, 9.544, 17.691], [6.46, 1.413, 19.638], [9.761, 9.578, 14.93], [1.094, 4.16, 16.281], [9.417, 8.193, 15.787], [8.887, 9.102, 13.373], [1.292, 5.707, 16.226], [0.381, 0.372, 20.055], [2.69, 8.745, 18.429], [3.929, 7.391, 14.185], [1.737, 1.489, 15.183], [4.827, 5.485, 15.736], [10.482, 1.773, 19.612], [5.997, 1.335, 17.232], [6.608, 6.356, 19.984], [6.455, 7.716, 15.32], [1.756, 0.038, 14.64], [2.506, 6.012, 17.135], [0.592, 2.881, 20.495]]}, "structure_after_r2SCAN": {"cell_angstrom": [10.5, 10.5, 31.0], "elements": "O O O O O Si O Si O O O O Si O Si O Si O Si O O O O Si O Si Si Si O Si O O O Si O Si Si O Si Si O O Si O O Si O Si O O O O O O O Si Si O O O O Si O O O O O O Si O O Si O O O O Hf O Hf Hf Hf Hf O O O O O O O Hf O O O O O O Hf O Hf Hf O O O O O O Hf O O O O Hf O Hf O O O Hf O Hf O O O O Hf O O O O O Hf Hf Hf O O Hf Hf O O Hf O Hf Hf Hf O O Tc O O Tc O Tc O O O O O P O Tc O O O P O O O O O P O O O P O O", "tags": "11101000101010011001111111101001000111111101001000110011101000000100001011211122222121222121112122121111212211212121222222112212221211111211211211111111111111111111111111111111", "positions_angstrom": [[3.94, 2.004, 9.947], [2.299, 7.804, 9.773], [6.062, 5.418, 11.347], [7.817, 4.798, 7.834], [0.137, 4.05, 11.919], [1.522, 1.25, 6.084], [5.402, 3.393, 7.577], [4.64, 0.647, 6.215], [8.866, 1.724, 17.168], [2.52, 8.545, 5.264], [4.129, 4.817, 9.608], [1.077, 5.396, 6.564], [4.366, 0.582, 9.27], [9.558, 6.74, 7.796], [8.636, 4.002, 6.678], [9.572, 0.847, 9.056], [3.439, 7.7, 12.725], [3.071, 0.876, 5.97], [10.462, 2.067, 8.437], [6.567, 10.268, 12.707], [1.947, 8.189, 12.382], [7.642, 6.712, 9.685], [4.3, 1.095, 12.403], [9.952, 5.358, 11.259], [10.102, 1.356, 11.52], [1.19, 8.053, 10.955], [5.121, 10.28, 11.966], [1.106, 8.886, 5.981], [8.565, 5.739, 12.015], [4.436, 5.568, 5.582], [0.708, 10.421, 5.521], [0.677, 2.834, 9.664], [4.964, 9.688, 5.581], [10.241, 6.297, 6.376], [1.336, 2.779, 5.478], [7.704, 9.276, 12.144], [4.494, 5.104, 11.171], [8.355, 9.918, 10.83], [3.614, 2.276, 11.536], [9.769, 0.117, 10.502], [3.7, 6.324, 11.884], [9.543, 4.944, 9.747], [2.011, 4.146, 6.11], [0.372, 9.413, 10.59], [1.316, 8.785, 7.608], [4.153, 4.334, 8.062], [2.039, 2.243, 11.844], [5.995, 3.208, 6.053], [0.04, 7.7, 5.598], [4.352, 5.691, 7.203], [0.3, 6.721, 11.12], [8.938, 7.357, 19.847], [7.597, 3.036, 5.947], [9.241, 5.176, 5.709], [3.011, 10.21, 9.156], [0.591, 2.626, 11.266], [7.303, 6.419, 11.251], [9.753, 3.099, 7.419], [6.995, 7.85, 11.909], [5.626, 4.54, 5.188], [3.855, 8.33, 7.502], [4.02, 8.399, 5.873], [4.667, 7.1, 5.137], [5.421, 1.825, 5.449], [1.115, 1.322, 7.629], [5.356, 10.369, 10.345], [2.792, 3.655, 7.464], [5.012, 0.698, 7.799], [2.661, 8.774, 8.525], [3.067, 4.83, 5.068], [4.183, 3.724, 11.948], [8.626, 5.834, 8.764], [8.86, 1.004, 22.41], [5.456, 6.403, 22.497], [1.83, 2.388, 26.139], [0.53, 2.061, 18.325], [3.62, 10.766, 21.934], [3.863, 8.892, 21.437], [7.079, 8.785, 25.712], [1.828, 6.199, 24.617], [0.079, 8.786, 25.715], [0.079, 3.535, 25.714], [7.08, 7.312, 24.324], [5.206, 9.511, 18.552], [0.078, 10.037, 24.13], [3.614, 3.892, 21.48], [0.08, 2.064, 24.325], [5.33, 7.64, 26.138], [0.08, 4.787, 24.132], [4.758, 1.988, 18.794], [8.827, 10.079, 26.086], [3.427, 0.499, 17.67], [1.657, 6.234, 21.862], [5.262, 3.951, 19.19], [8.828, 2.388, 26.138], [5.415, 0.988, 22.474], [3.58, 8.785, 25.716], [7.078, 2.063, 24.324], [4.029, 5.023, 18.0], [5.328, 6.199, 24.616], [8.864, 2.068, 19.69], [2.417, 3.911, 18.77], [3.692, 1.258, 20.228], [4.434, 8.865, 12.269], [1.829, 7.639, 26.141], [3.483, 5.983, 19.849], [5.328, 0.95, 24.614], [8.829, 7.638, 26.14], [8.747, 4.64, 18.66], [8.111, 7.039, 17.694], [3.577, 4.785, 24.133], [2.642, 7.732, 20.577], [7.078, 10.036, 24.129], [2.025, 2.56, 17.07], [3.577, 10.035, 24.131], [8.399, -0.231, 15.524], [1.826, 10.08, 26.089], [1.828, 0.95, 24.615], [0.079, 7.313, 24.325], [8.829, 0.95, 24.613], [5.329, 2.389, 26.139], [5.328, 4.831, 26.091], [0.33, 5.995, 19.714], [8.629, 6.18, 22.407], [7.079, 3.535, 25.715], [3.579, 2.063, 24.326], [9.086, 8.648, 22.155], [3.578, 7.312, 24.328], [7.077, 4.786, 24.131], [1.826, 4.83, 26.092], [7.096, 1.77, 21.791], [8.829, 6.199, 24.616], [7.122, 7.528, 22.068], [0.948, 8.633, 21.141], [3.96, 3.068, 17.112], [-0.093, 10.198, 22.061], [5.324, 4.894, 21.14], [8.828, 4.828, 26.088], [1.752, 0.638, 22.487], [6.679, 8.033, 19.048], [5.329, 10.081, 26.088], [2.016, 4.517, 20.663], [-0.31, 7.027, 21.536], [3.579, 3.534, 25.716], [5.159, 6.924, 17.794], [6.704, 3.623, 21.642], [7.765, 1.144, 18.288], [2.836, 9.962, 14.449], [0.377, 10.427, 13.807], [4.743, 7.186, 15.879], [0.111, 6.131, 17.081], [9.425, 6.143, 18.46], [0.7, 9.548, 15.91], [7.998, 9.952, 18.38], [3.9, 8.772, 16.556], [1.098, 6.285, 14.761], [6.778, 8.961, 20.745], [3.801, 9.529, 17.937], [6.53, 1.446, 19.822], [9.596, 9.302, 14.868], [1.282, 4.149, 16.159], [9.341, 7.744, 15.424], [8.92, 9.007, 13.183], [1.331, 5.698, 16.083], [0.214, 0.577, 20.24], [2.791, 8.769, 18.805], [3.793, 7.334, 14.316], [1.564, 1.372, 15.529], [4.887, 5.455, 15.915], [10.452, 1.975, 19.736], [6.288, 1.429, 17.4], [6.468, 6.462, 20.232], [6.218, 7.759, 15.383], [1.536, -0.02, 14.868], [2.591, 6.16, 16.862], [0.465, 3.099, 20.632]]}, "run_times": ["melt and quench of 2 cells with the learned potential PET-MAD, 64 runs (176 atoms): 3,109 to 8,227 s each on 4 vCPUs (AMD EPYC, Intel Xeon).", "r²SCAN relaxation, 126 runs (176 atoms): 161 to 2,006 s each on 16 vCPUs (AMD EPYC, Intel Xeon).", "HSE06 single point, 3 runs (176 atoms): 823 to 1,023 s each on 16 vCPUs (AMD EPYC)."]}